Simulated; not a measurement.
{"film": "amorphous InGaZnO₄ (cooled at 270 K/ps)", "defect": "one H in an oxygen vacancy", "method": "Plane-wave PAW DFT in VASP 6.6.1, with the potentials In_d, Ga_d_GW, Zn, O and H, at 450 eV, in a periodic amorphous cell of about 72 metal atoms, made self-consistent at the one k-point (¼, ¼, ¼). Each run begins with a rough one in PBEsol, which in a charged cell gives a BRMIX warning, as it starts from neutral atoms. Every run is a single point at a structure that r²SCAN relaxed in our DFT code, in a cell that a learned potential had quenched. A defect's structure is a minimum from a search about one site. It needn't be the lowest there, nor its charge the stable one. The cell has one defect for about 100 O, and a uniform background cancels any charge. Its O are matched to the perfect film's by the least movement, which also names any vacant site, and a distance from the defect is from the nearest of that site and its H. r²SCAN and LAK are meta-GGAs, and HSE06 is a screened hybrid. A quadrupole coupling, as NMR sees it, is C_Q = eQV_zz/h, where V_zz is the largest principal value in size of the electric field gradient at the nucleus, with the atoms at rest and no spin. η is that tensor's asymmetry, from 0 to 1, and near 1 the sign of C_Q means little. Q is 2.85783 for ²H, −25.58 for ¹⁷O, 772 for ¹¹⁵In, 107 for ⁷¹Ga and 122 for ⁶⁷Zn, in mb (Pyykkö, Mol. Phys. 116, 1328, 2018), the last good to 8%. The cores are frozen, so their polarisation is left out. The atoms described are any H, any hydroxyl's O, the nearest metal to any H on metal and, where electrons are trapped, the nearby metal or pair of metals whose spheres gain most s electrons in r²SCAN. Beside an H, those must also match the metals that hold the electrons in our DFT code. If that leaves no O or no metal, the most changed one is added, which is that within 4 Å whose 1s level the defect moves most, up or down. In, Ga and Zn count as bonded to O within 2.65, 2.35 and 2.5 Å, and to H within 2.45, 2.2 and 2.25, and H to O within 1.3.", "film's_making": "The film is modelled by 8 cubic, periodic and stoichiometric cells of 168 atoms, with no surface and no hydrogen of their own. A learned potential cooled each from a melt, at 270 K/ps from 1,900 to 700 K, at no pressure. r²SCAN relaxed the cells to zero pressure, though a cube keeps a shear stress of about 1 GPa, and aged them: it put a vacancy (neutral, and +2) or a proton at each O, or a hydride beside each metal atom, relaxed, undid that and relaxed again, and kept any form that was over 0.04 eV lower with no O–O or metal–metal bond. A wider search can still find lower ones. A sputtered or ALD film isn't made so, and its structure may differ.", "known_errors": "Against PySCF's r²SCAN with all electrons in 11 small molecules, the gradients at In, Ga and Zn were on average 10 to 12% too small with the usual potentials, and 2 to 4% with semicore ones, which free the next s and p shells. With either they were about 4% too small at O, and 3% too large at H. In four cells of amorphous InGaZnO₄, semicore potentials raised In's by 10%, Ga's by 9% and Zn's by 4%. No value here is corrected for that. In five defects' cells with the usual potentials, a cutoff of 600 eV or four k-points moved an element's in r²SCAN by under 1% on average. No larger cell was tried, and no second code has repeated a film.", "lab_check": "Against seven measured couplings of Zn, Ga and O in crystalline oxides and hydroxides, r²SCAN's median miss was 20%, which misses our bar of 15%, LAK's 20% and HSE06's 18%. r²SCAN's were 20 to 26% too small at three Ga, 43% at the one Zn, and up to 17% too large at three O. With semicore potentials, which we tried afterwards, its median miss was 18%. We found none at In or H, or in a film.", "series": "Quadrupole couplings: single H atoms in oxygen vacancies in amorphous InGaZnO₄ (cooled at 270 K/ps)", "cell": {"name": "cell 5, site 145", "atoms_with_no_defect": "In24 Ga24 Zn24 O96", "side_Å": 12.91, "film's_density_g/cm³": 5.75}, "charge": "−1", "hydrogen_is": "H on metal", "metals_about_the_vacant_site_in_the_perfect_film": "In2Ga", "atoms_within_4_Å_of_the_defect_or_described_below,_by_their_numbers_in_this_cell,_xyz_in_Å": "the vacant site: -1.20 -1.93 2.85; H 167: 0.00 0.00 0.00; Zn 51: -0.95 -2.98 3.86; Ga 29: -0.67 1.48 0.68; In 6: 0.50 -1.16 2.70; In 19: 0.64 -1.49 -1.21; Zn 70: -2.36 -0.13 2.68; O 108: -0.59 1.97 -1.36; O 147: 0.52 -2.40 0.71; O 165: -2.39 0.37 0.87; Zn 52: -1.22 -3.29 0.60; O 111: -3.33 -0.77 4.07; O 104: 1.01 2.42 0.85; O 87: 2.48 -0.39 -1.17; O 139: -2.53 -3.33 4.87; In 22: 2.53 1.19 0.19; O 127: -0.54 0.81 2.69; O 119: -3.89 -2.61 2.05; Ga 46: -3.89 -2.53 3.92; O 142: 0.46 -0.12 -2.97; O 126: 2.28 -0.17 1.97; O 96: -2.12 -4.64 1.60; Ga 36: -1.02 1.07 -2.85; In 10: -3.03 -0.52 -0.93; O 85: 0.51 -3.93 4.69; O 160: 1.50 -0.46 4.55; O 155: -1.90 2.94 0.81; O 121: -2.22 -0.35 -2.85; O 133: -2.55 -2.55 -0.63; O 156: -0.39 -2.76 -2.50", "about_this_form": ["Its H is bonded as at charge +1, and metals nearby trap the two further electrons. Except in Ga-rich films with no In, such forms nearly always lie over their site's form at +1 in HSE06, even with the Fermi level at the conduction edge.", "The film doesn't go back once this defect is undone, so its changes include a lasting rearrangement."], "nuclei": [{"nucleus": "²H of atom 167", "is": "an H on metal", "neighbours_(and_how_many_O_each_metal_has)": "Ga at 1.76 Å (5 O), In at 2.02 Å (5 O); nearest O at 2.46 and 2.56 Å", "C_Q_MHz": {"r²SCAN": 0.06, "LAK": 0.062, "HSE06": 0.063}, "η": {"r²SCAN": 0.03, "LAK": 0.03, "HSE06": 0.04}}, {"nucleus": "¹⁷O of atom 155", "is": "the most changed O within 4 Å", "neighbours_(and_how_many_O_each_metal_has)": "Ga at 1.91 Å (5 O), Ga at 1.91 Å (5 O), In at 2.20 Å (5 O)", "from_the_defect_Å": 3.59, "in_the_perfect_film": "Ga at 1.86 Å (5 O), Ga at 1.86 Å (4 O), In at 2.34 Å (5 O)", "moved_from_there_Å": 0.17, "in_the_perfect_film_in_r²SCAN": {"C_Q_MHz": 4.62, "η": 0.62}, "C_Q_MHz": {"r²SCAN": 3.28, "LAK": 3.06, "HSE06": 3.36}, "η": {"r²SCAN": 0.73, "LAK": 0.78, "HSE06": 0.7}}, {"nucleus": "⁷¹Ga of atom 29", "is": "the nearest metal to an H on metal", "neighbours": "O at 1.91, 1.93, 2.05, 2.10 and 2.12 Å; H at 1.76 Å; nearest metal Ga at 2.99 Å", "from_the_defect_Å": 1.76, "in_the_perfect_film": "O at 1.86, 1.86, 1.87, 2.16 and 2.18 Å; nearest metal In at 3.02 Å", "moved_from_there_Å": 0.11, "in_the_perfect_film_in_r²SCAN": {"C_Q_MHz": 24.7, "η": 0.47}, "C_Q_MHz": {"r²SCAN": 17.1, "LAK": 17.4, "HSE06": 17.5}, "η": {"r²SCAN": 0.53, "LAK": 0.53, "HSE06": 0.5}}, {"nucleus": "¹¹⁵In of atom 6", "is": "a metal with a share of the trapped electrons", "neighbours": "O at 2.16, 2.22, 2.23 and 2.34 Å; nearest metal Zn at 2.61 Å", "from_the_defect_Å": 1.88, "in_the_perfect_film": "O at 2.06, 2.08, 2.17, 2.17 and 2.23 Å; nearest metal Ga at 2.97 Å", "moved_from_there_Å": 0.31, "s_electrons_gained_in_r²SCAN": 0.13, "in_the_perfect_film_in_r²SCAN": {"C_Q_MHz": 367, "η": 0.84}, "C_Q_MHz": {"r²SCAN": -383, "LAK": -391, "HSE06": -408}, "η": {"r²SCAN": 0.49, "LAK": 0.47, "HSE06": 0.48}}, {"nucleus": "⁶⁷Zn of atom 51", "is": "a metal with a share of the trapped electrons", "neighbours": "O at 1.91 and 1.93 Å; nearest metal In at 2.61 Å", "from_the_defect_Å": 1.48, "in_the_perfect_film": "O at 1.92, 1.94, 2.03 and 2.15 Å; nearest metal Zn at 2.81 Å", "moved_from_there_Å": 0.89, "s_electrons_gained_in_r²SCAN": 0.12, "in_the_perfect_film_in_r²SCAN": {"C_Q_MHz": 13.6, "η": 0.7}, "C_Q_MHz": {"r²SCAN": 43.3, "LAK": 44.3, "HSE06": 44.3}, "η": {"r²SCAN": 0.25, "LAK": 0.24, "HSE06": 0.27}}], "other_atoms_within_4_Å": {"columns": "the atom (and its neighbours), its distance from the defect in Å, C_Q in MHz in the perfect film in r²SCAN, the same here in r²SCAN, LAK and HSE06, and η here in r²SCAN", "rows": ["In 19 (5 O and 1 H, was 6 O) 2.02 -161 190 189 202 0.71", "Zn 70 (3 O, was 4 O) 2.15 42.6 46.1 46.5 -47.9 0.97", "O 108 (InGa2) 2.46 4.62 4.63 4.29 4.83 0.65", "O 147 (In3Zn) 2.56 1.60 1.45 1.41 1.49 0.48", "O 165 (InGa2Zn, was In2Ga) 2.57 5.24 -1.77 -1.65 -1.87 0.80", "Zn 52 (4 O) 2.63 20.9 35.6 36.2 36.1 0.43", "O 111 (GaZn2, was GaZn3) 2.72 -3.27 5.36 5.01 5.53 0.72", "O 104 (InGaZn) 2.76 6.32 6.18 5.82 6.37 0.07", "O 87 (In3Ga) 2.77 1.06 -1.64 -1.60 -1.68 0.76", "O 139 (InGaZn) 2.79 6.23 6.15 5.70 6.37 0.36", "In 22 (5 O) 2.80 -103 186 185 197 0.31", "O 127 (InGa2Zn) 2.83 2.90 -3.10 -2.94 -3.23 0.49", "O 119 (Ga3) 2.89 3.61 -3.98 -3.80 -4.11 0.92", "Ga 46 (4 O, was 5 O) 2.96 -15.4 13.9 13.8 14.2 0.83", "O 142 (In3Ga) 3.01 2.00 2.07 1.97 2.15 0.78", "O 126 (In2GaZn, was In2Ga) 3.02 3.28 -1.72 -1.59 -1.86 0.72", "O 96 (GaZn2, was GaZn3) 3.12 -3.23 -3.66 -3.54 3.83 1.00", "Ga 36 (4 O) 3.21 17.0 20.4 20.6 21.4 0.73", "In 10 (5 O) 3.22 222 174 171 183 0.45", "O 85 (GaZn3) 3.22 1.23 -2.32 -2.18 -2.45 0.31", "O 160 (InGa2) 3.52 3.56 3.22 3.01 3.38 0.38", "O 121 (In3Ga, was In2Ga) 3.63 4.25 4.27 4.03 4.43 0.46", "O 133 (In2Zn) 3.66 4.83 4.99 4.73 5.14 0.48", "O 156 (In3) 3.74 4.82 4.97 4.58 5.20 0.45"]}, "run_times": ["r²SCAN ground state, with core levels and field gradients, in VASP, 2 runs (168 atoms): 610 to 657 s each on 16 vCPUs (Intel Xeon).", "LAK ground state, with core levels and field gradients, in VASP (168 atoms): 948 s on 16 vCPUs (AMD EPYC).", "HSE06 ground state, with core levels and field gradients, in VASP (168 atoms): 3,401 s on 16 vCPUs (Intel Xeon)."]}